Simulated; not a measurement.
{"formula": "WSb2O6", "space_group": "P-1", "property": "point defect", "of": {"defect": "Nb on W's site", "site": ["W", "2i", 0.2681, 0.7734, -0.0002]}, "method": {"name": "HSE06 supercell at one k-point, with the atoms held where r²SCAN left them after a search in PBEsol, and corrected for its size", "program": "VASP 6.6.1, with our DFT code for the band gap and the permittivities, and pydefect 0.10.1 for the correction", "known_error": "Only two deep acceptors' levels were checked, which were 0.06 and 0.13 eV deeper than measured; it binds localised holes less deeply than our study in r²SCAN, by up to 2 eV in the widest gaps."}, "notes": ["Where Nb has a partly filled d or f shell, its levels are less sure, since its structures and spins come from semilocal functionals, and a hybrid too can misplace such a shell.", "Only the nearest neighbours are listed, so longer bonds may be left out.", "In such a compound of W, HSE06's gap may be too wide as well as too narrow, and the levels' depths err with it.", "The remaining notes are on the crystal's structure and ground state.", "The gap in r²SCAN is typically 20 to 30% too narrow, by our tests."], "structure": {"cell": {"a": 7.471, "b": 7.501, "c": 10.252, "alpha": 70.81, "beta": 71.17, "gamma": 83.31}, "sites": [["W", "2i", 0.2277, 0.2714, 0.0107], ["W", "2i", 0.2681, 0.7734, -0.0002], ["Sb", "2i", 0.0683, 0.1255, 0.671], ["Sb", "2i", 0.1279, 0.5683, 0.6682], ["Sb", "2i", 0.3787, 0.9235, 0.3335], ["Sb", "2i", 0.425, 0.374, 0.3319], ["O", "2i", 0.0246, 0.7439, 0.9432], ["O", "2i", 0.0895, 0.7337, 0.1866], ["O", "2i", 0.1241, 0.8023, 0.434], ["O", "2i", 0.1942, 0.3774, 0.5635], ["O", "2i", 0.2424, 0.0895, 0.1852], ["O", "2i", 0.2504, 0.4747, 0.0599], ["O", "2i", 0.2453, 0.0253, 0.9435], ["O", "2i", 0.2659, 0.4031, 0.813], ["O", "2i", 0.3079, 0.1173, 0.4354], ["O", "2i", 0.3833, 0.69, 0.5626], ["O", "2i", 0.4011, 0.7576, 0.8147], ["O", "2i", 0.4749, 0.7541, 0.0577]], "relaxed_in": "r²SCAN", "starting_structure": "a calculated one from the Materials Cloud three-dimensional crystals database, as copied in the data set Massive Atomic Diversity"}, "values": {"host_band_gap_eV": 2.44, "stable_charges": [0, -1], "further_charges_may_be_stable": true, "transition_levels": [{"charges": "0/-1", "above_valence_band_eV": 0.33, "below_conduction_band_eV": 2.11}]}, "ground_state": {"method": "r²SCAN", "program": "our DFT code", "energy_above_hull_meV_per_atom": 0, "magnetic_order": "none"}, "notes_on_the_results": {"notes": ["Charges from +1 to −1 were calculated, in a supercell of 72 atoms whose images lie 10.0 Å apart. There, at one mean-value k-point, away from Γ, VASP relaxed ten defect structures with PBEsol, and then, with r²SCAN, the best at each charge that the defect held. A relaxation stops, often at its first step in the second functional, once it is predicted to gain under 4 meV more in the first or 8 meV in the second, and that gain is counted. One that runs out of steps may have up to 50 meV left. The size correction (after Kumagai and Oba) uses a static permittivity of 19 to 76 by axis. Of two sites it is on the one that is lowest at a charge of −1, by 0.02 eV in PBEsol. Its other charges were started only there, and on another site its levels may differ.", "VASP then ran HSE06 on two of the defect's structures and on the perfect cell, with the atoms held. Those are the states that were stable in r²SCAN or might become so, with any other spin that lay lowest in PBEsol but that neither of the two could hold, and the hybrid hasn't tested any other charge. The valence-band top is the perfect cell's highest level, moved by r²SCAN's step from its k-point to the true top, and the gap of 2.4 eV is HSE06's by our DFT code. These values leave out spin–orbit coupling, which narrows the ground state's gap by 0.02 eV.", "As the Fermi level rises through the gap, the defect's charge goes from 0 to −1. (0/−1) lies 0.33 eV above the valence-band top and 2.11 eV below the conduction-band bottom. No positive state was found to be stable in the gap (but no starting structure put a second hole into the first one's distortion).", "Counting from the valence-band top, the study from r²SCAN's energies, in the same gap, has (0/−1) at 0.56 eV. That study's energy at a charge of 0 isn't plain r²SCAN's, whose self-interaction tends to spread a carrier. The trapped hole's energy is taken from its orbital, as calculated in the same structure without that carrier.", "At a charge of −1, it has 6 O at 1.88 to 2.21 Å, where W had 6 O at 1.79 to 2.14 Å. At a charge of 0, with one unpaired electron and 65% of the atoms' spin on one Sb and two O, it has 6 O at 1.85 to 2.19 Å, where W had 6 O at 1.79 to 2.14 Å.", "With self-interaction taken out, the study in r²SCAN traps a hole 0.56 eV from the valence-band top, at a charge of 0. Methods can differ by half an eV or more on such a carrier, even on one structure."]}, "run_times": {"this_property": ["Our DFT code, r²SCAN single point (36 atoms, 18 k-points): 23 s on 4 vCPUs (Intel Xeon 6975P-C).", "Our DFT code, HSE06 single point (36 atoms, 18 k-points): 93 s on 32 vCPUs (AMD EPYC).", "Our DFT code, r²SCAN single point with band energies (36 atoms, 45 k-points, bands at 4 k-points): 56 s on 4 vCPUs (Intel Xeon 6975P-C).", "Our DFT code, r²SCAN DFPT Γ-point phonons, permittivity and Born charges with their ground state (36 atoms, 40 k-points, further k-points of its own for the field's response): 6.6 min on 16 vCPUs (AMD EPYC).", "Our DFT code, r²SCAN DFPT Γ-point phonons with their ground state (36 atoms, 140 k-points): 23 min on 16 vCPUs (AMD EPYC).", "pydefect, finite-size charge corrections, 16 runs: 2 to 3 s each on 4 vCPUs, summing to 39 s.", "Its runs, timed or not, include those on the perfect crystal, and the semilocal search for the defect's structures."]}}